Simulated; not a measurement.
{"formula": "Ag5Zn2F12", "space_group": "C2/m", "property": "band gap", "method": {"name": "HSE06, without phonons or spin–orbit coupling", "program": "dft", "known_error": "We have no test on such magnets, and in our tests on 44 magnetic insulators of 3d metals HSE06 missed the measured gap by 0.7 eV on average."}, "notes": ["Whether the gap is direct is judged in the zone of the magnetic cell, which is twice as large as the crystal's primitive cell and folds its bands.", "The remaining notes are on the crystal's structure and ground state.", "r²SCAN can choose the wrong magnetic order, or give one to a crystal that really has none."], "caution": "The crystal's structure or ground state is in some doubt; see the notes after the results.", "values": {"band_gap_eV": 1.5, "gap_type": "direct", "least_direct_gap_eV": 1.5, "sizes_of_the_largest_moments_within_atomic_spheres_μB": {"Ag": 0.6}}, "structure": {"cell": {"a": 12.409, "b": 6.036, "c": 7.321, "beta": 104.73}, "sites": [["Ag", "2a", 0, 0, 0], ["Ag", "4i", 0.2925, 0, 0.6526], ["Ag", "4i", 0.3297, 0, 0.1276], ["Zn", "4h", 0, 0.2434, 0.5], ["F", "4i", 0.0391, 0, 0.3457], ["F", "4i", 0.4757, 0, 0.6664], ["F", "8j", 0.1331, 0.2405, 0.0442], ["F", "8j", 0.1634, 0.2683, 0.6477]], "relaxed_in": "r²SCAN", "starting_structure": "a calculated one from the Alexandria database"}, "ground_state": {"method": "r²SCAN", "program": "dft", "energy_above_hull_meV_per_atom": 32, "band_gap_eV": 0.37, "magnetic_order": "antiferromagnetic", "kind_of_order_is_decided_in_this_method": false}, "notes_on_the_results": {"notes": ["The remaining notes are on the crystal's structure and ground state.", "The magnetic order is undecided, since the lowest states are too close to rank with confidence."]}, "run_times": {"this_property": ["HSE06 single point with band energies (38 atoms, 24 k-points, bands at 5 k-points, spin-polarised): 60 s on 32 vCPUs (AMD EPYC)."]}}